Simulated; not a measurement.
{"formula": "C18H12AuS12", "space_group": "P-1", "property": "magnetic ground state among collinear orders", "method": {"name": "r²SCAN+rVV10", "program": "dft", "known_error": "On metals with no moment on V to Ni or in an f shell in our tests, it told rightly whether a magnet has a net moment or is an antiferromagnet in 4 of 7, gave moments to 7 of 18 that have no magnetic order, and made weak magnets' moments several times too large. Its competing phases and elements may have used any of our builds. Put on one zero, their energies agreed within 0.13 meV per atom in nine of ten, but about one magnetic run in fifty ended in another state."}, "notes": ["The moments are spins alone, and a site's is that within a sphere whose radius is about 0.4 of its atom's shortest bond.", "The values with spin–orbit coupling rest on a further run, with no atom moved and the spins started along c. All the others leave it out.", "The polarisation is averaged over about 0.1 eV.", "Without a U, r²SCAN+rVV10 can turn an insulating salt or complex with moments into a metal."], "caution": "Some of these results are doubtful; see the notes after them.", "values": {"magnetic_order": "ferromagnetic", "kind_of_order_is_decided_in_this_method": false, "net_moment_μB_per_formula_unit": 0.35, "magnetisation_T": 0.007, "site_moments_μB": {"Au": 0.1}, "spin_polarisation_at_fermi_level_percent": 25, "with_spin_orbit": {"net_spin_moment_μB_per_formula_unit": 0.36}, "without_it_on_the_same_k_points": {"net_spin_moment_μB_per_formula_unit": 0.39}, "list_of_orders": [{"order": "parallel spins", "energy_meV_per_magnetic_atom": 0}, {"order": "no moments", "energy_meV_per_magnetic_atom": 4.0}]}, "structure": {"cell": {"a": 6.363, "b": 7.296, "c": 12.103, "alpha": 89.47, "beta": 83.35, "gamma": 76.66}, "sites": [["Au", "1a", 0, 0, 0], ["C", "2i", 0.107, 0.8848, 0.7442], ["C", "2i", 0.107, 0.4168, 0.8142], ["C", "2i", 0.2348, 0.4558, 0.9102], ["C", "2i", 0.2812, 0.3673, 0.7185], ["C", "2i", 0.3076, 0.8861, 0.7733], ["C", "2i", 0.3707, 0.7844, 0.566], ["C", "2i", 0.4608, 0.7259, 0.4602], ["C", "2i", 0.4794, 0.4217, 0.8642], ["C", "2i", 0.4798, 0.369, 0.7456], ["H", "2i", 0.0269, 0.3002, 0.8329], ["H", "2i", 0.0199, 0.4599, 0.2027], ["H", "2i", 0.1741, 0.6009, 0.9408], ["H", "2i", 0.2135, 0.3632, 0.9799], ["H", "2i", 0.4193, 0.6913, 0.0923], ["H", "2i", 0.4572, 0.4519, 0.128], ["S", "2i", 0.0933, 0.825, 0.6069], ["S", "2i", 0.1328, 0.0593, 0.1669], ["S", "2i", 0.261, 0.3089, 0.5825], ["S", "2i", 0.3035, 0.6879, 0.3577], ["S", "2i", 0.3568, 0.9421, 0.905], ["S", "2i", 0.4746, 0.1734, 0.3316]], "relaxed_in": "r²SCAN+rVV10", "starting_structure": "a measured one from the Crystallography Open Database"}, "ground_state": {"method": "r²SCAN+rVV10", "program": "dft", "energy_above_hull_meV_per_atom": 200}, "notes_on_the_results": {"notes": ["By their coarse meshes of k-points, the list's energies can be several meV off.", "The magnetic order is undecided, since no order with opposed spins was tried. The values are for parallel spins. DFT often gives a metal weak moments that the real one lacks, so this one's may not be real.", "This is the lowest state found from two collinear starts. The list's distances and energies, per Au, are from rougher runs with fewer k-points, on the structure relaxed from parallel spins. With the two compared states relaxed and with the full k-points, the best other state lies 5.7 meV per Au higher. Most of the moment lies outside the spheres of the atoms that count as magnetic, so these energies aren't couplings between those atoms' spins.", "The ground state's Fermi level lies about 0.5 eV below a gap of about 1.1 eV, with 3 holes between them for every 43 atoms."]}}